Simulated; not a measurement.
{"formula": "Sc2ZrRu2", "space_group": "Cmmm", "property": "relaxed structure and formation energy", "method": {"name": "r²SCAN", "program": "dft", "known_error": "On alloys and other crystals with few anions or none in our tests, it missed measured formation enthalpies by 0.05 eV per atom and volumes by 1.5% on average. Its competing phases and elements may have used any of our builds. Put on one zero, their energies agreed within 0.13 meV per atom in nine of ten, but about one magnetic run in fifty ended in another state."}, "notes": ["A learned potential took the relaxation's first steps, and DFT finished it. No distortion of lower symmetry was looked for, except any that an order of spins or orbitals brings, so the crystal may be unstable against one.", "The hull is built from a list of measured and predicted phases of these elements, in the same method. Most of those were relaxed by a learned potential and then loosely by DFT, which in a few left the potential's cell as it was.", "In our tests the cohesive energies of 22 transition metals missed by 0.4 eV per atom on average, and a compound carries its elements' errors in proportion.", "The states at the Fermi level are averaged over about 0.1 eV.", "The formation energy is relative to hcp Sc (ferromagnetic in r²SCAN, unlike the real metal; the moments lower that metal by about 40 meV per Sc atom), ω-Zr (lower in r²SCAN than its usual form) and hcp Ru.", "Our list of phases has no other structure of this formula, so none was compared."], "structure": {"cell": {"a": 3.204, "b": 19.38, "c": 3.179}, "sites": [["Sc", "4i", 0, 0.1666, 0], ["Zr", "2a", 0, 0, 0], ["Ru", "4j", 0, 0.414, 0.5]], "relaxed_in": "r²SCAN", "before_relaxation": {"source": "a calculated one from the Alexandria database", "space_group": "Cmmm", "cell": {"a": 3.214, "b": 19.337, "c": 3.188}, "sites": [["Sc", "4i", 0, 0.1684, 0], ["Zr", "2a", 0, 0, 0], ["Ru", "4j", 0, 0.4127, 0.5]]}}, "values": {"formation_energy_eV_per_atom": -0.521, "energy_above_hull_meV_per_atom": 76, "cohesive_energy_eV_per_atom": 5.79, "band_gap_eV": 0.0, "states_at_fermi_level_per_eV_per_atom": 0.46, "unenhanced_sommerfeld_coefficient_mJ_per_K2_per_mol_of_atoms": 1.07, "density_g_per_cm3": 6.45, "volume_Å3_per_atom": 19.74, "magnetic_order": "none", "dimensions_of_bonding": 3, "is_polar": false, "nearest_neighbours_Å": {"Sc–Ru": 2.74, "Zr–Ru": 2.81}, "neighbours": {"Sc": "4 Ru at 2.74 Å, 6 Sc (2 at 3.18, 2 at 3.20 and 2 at 3.61 Å) and 1 Zr at 3.23 Å", "Zr": "8 Ru at 2.81 Å, 4 Zr (2 at 3.18 and 2 at 3.20 Å) and 2 Sc at 3.23 Å", "Ru": "4 Sc at 2.74 Å, 4 Zr at 2.81 Å and 4 Ru (2 at 3.18 and 2 at 3.20 Å)"}, "lowest_mixture_of_other_formulas": [{"formula": "Sc2Ru", "space_group": "I4/mmm", "share_of_atoms": 0.542, "formation_energy_eV_per_atom": -0.506, "structure_is_from": "OQMD"}, {"formula": "ScZr5Ru6", "space_group": "Cmmm", "share_of_atoms": 0.439, "formation_energy_eV_per_atom": -0.735, "structure_is_from": "Alexandria"}, {"formula": "ScZr8", "space_group": "P6/mmm", "share_of_atoms": 0.019, "formation_energy_eV_per_atom": -0.02, "structure_is_by_analogy": true}], "energy_above_that_mixture_meV_per_atom": 76}, "notes_on_the_results": {"notes": ["No lower state came from starting with parallel or opposed spins."]}, "run_times": {"relaxation_and_ground_state": ["The learned potential PET-MAD, first guess at the structure, which DFT may not use (5 atoms): 9 s on 4 vCPUs (Intel Xeon).", "r²SCAN single point, 12 runs: from 9 s (5 atoms, 96 k-points, spin-polarised) to 38 s (10 atoms, 240 k-points, spin-polarised, light settings) on 4 vCPUs (Intel Xeon), summing to 3.7 min.", "r²SCAN single point, 2 runs (10 atoms, spin-polarised, light settings): 11 s (162 k-points) and 11 s (168 k-points) on 16 vCPUs (AMD EPYC).", "r²SCAN relaxation (5 atoms, 384 k-points, 5 steps): 45 s on 4 vCPUs (Intel Xeon).", "r²SCAN relaxation (5 atoms, 900 k-points, 4 steps): 11 s on 16 vCPUs (AMD EPYC).", "r²SCAN single point with band energies (5 atoms, 528 k-points, bands at 387 k-points): 20 s on 4 vCPUs (Intel Xeon).", "Together these used 29 vCPU-minutes."]}}